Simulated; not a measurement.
{"material": "amorphous SiO₂/largely crystalline HfO₂ with an oxide layer of 75% U and 25% Al", "family": "dipole layers between amorphous silica and largely crystalline hafnia", "design": {"dopant": "U", "codopant": "Al", "share": 25}, "added_cations_1e14_per_cm2": {"Al": 1.81, "U": 5.44}, "method": "Learned potentials made this structure. NEP89 quenched the two films, and PET-MAD relaxed them, and then, with every mass set to 25 u, melted the middle of the stack at 5000 K, held it at 3200 K for 4.5 ps, cooled it to 1400 K in 9 ps and then to 100 K, and relaxed it. r²SCAN at 500 eV (PAW, Γ point, dipole correction) then relaxed it for up to 12 steps, towards 0.12 eV/Å. Atoms tagged 0 stayed where the potentials put them, and those tagged 2 moved as one body. The undoped stacks' and crystalline oxides' values were calculated beforehand in the DFT code, with the same PAW files. A threshold shift is the vacuum step of a blank, which is the same stack with a layer of HfO₂, less this stack's.", "check_against_measurements": "This method missed its check: for six elements, differences between mean shifts were 0.32 V off, where 0.25 was allowed and predicting no change gives 0.44. That supports a large change's direction, and not its size. The other quantities are unchecked. Measured with Al alone, in other stacks: +40 mV for each 10¹⁴/cm² (Suarez-Segovia et al., IEEE Electron Device Letters), and +0.12 V for 0.56 nm of its oxide (Zheng et al., IEEE Transactions on Electron Devices, 2022). No measured shift was compared for U.", "limits": "There is no silicon channel, gate metal or fixed charge, and the layer was put at the interface by hand. The potentials have no explicit long-range electrostatics. PET-MAD's energies favour large dipoles more than r²SCAN's do, so it probably exaggerates differences between layers. The slab's free faces can set its gap. The melt's height is fixed by an assumed volume for each oxide, which the added thickness mostly repeats.", "note": "This is one small glass. Its step scatters from glass to glass by 0.6 to 1.2 V, depending on the layer, so only the mean of many is a prediction. A state's shares are as the DFT code divides it among the atoms, and another division would give other shares.", "zero_of_the_shifts": "The blank only adds HfO₂ to HfO₂, which should shift nothing, yet its vacuum step lies 0.26 ± 0.05 V from that of the stack with no layer, for an unknown cause. So the zero of these shifts is unsure by about that much, and those from the blank were mostly more negative than the measured ones. This layer's mean shift is negative from the blank and positive from the stack with no layer, so the calculation doesn't show which way it moves a threshold.", "threshold_shift_of_all_cells_V": {"mean": -0.113, "standard_error": 0.063, "cells": 118, "mean_from_the_stack_with_no_layer": 0.161}, "r2SCAN": {"vacuum_step_hafnia_less_silica_eV": -1.734, "slab_gap_eV": 1.851, "highest_filled_state_shares": {"O": 0.96, "Si": 0.0, "Hf": 0.04, "U": 0.0, "Al": 0.0}, "lowest_empty_state_shares": {"O": 0.09, "Si": 0.0, "Hf": 0.0, "U": 0.9, "Al": 0.0}, "threshold_shift_V": -0.172, "largest_force_left_eV_per_angstrom": 0.077, "dopants": {"Al": {"effective_coordination_number": 4.32, "oxygen_bond_angstrom": 1.801, "share_of_its_oxygens_on_Si": 0.5, "share_of_its_oxygens_on_Hf": 0.5}, "U": {"effective_coordination_number": 4.62, "oxygen_bond_angstrom": 2.015, "share_of_its_oxygens_on_Si": 0.21, "share_of_its_oxygens_on_Hf": 0.62}}, "Si_O_Si_bridges": 42, "oxygens_on_one_Si": 13, "O_O_bonds": 0}, "structure_from_the_learned_potentials": {"cell_angstrom": [10.5, 10.5, 30.0], "elements": "O O O O O Si O Si O O O O Si O Si O Si O Si O O O O Si O Si Si Si O Si O O O Si O Si Si O Si Si O O Si O O Si O Si O O O O O O O Si Si O O O O Si O O O O O O Si O O Si O Hf O O O O Hf Hf O O Hf O O Hf O O Hf O Hf O O O O O Hf O Hf O O O O O O O Hf O O O Hf Hf Hf O O Hf O Hf Hf O O O Hf Hf Hf O O O O O O Hf Hf Hf O O Hf O O O O O O Hf O U O O U O O U O O O O O U O U O O Al O O O O O U Al O O O", "tags": "00010111010101100110000000010110111000000010110111001100010111111011110112222121121122112121222212112222122121122112121222111122211211121111121211111111111111111111111111111", "positions_angstrom": [[1.98, 3.914, 7.885], [7.871, 2.614, 8.003], [5.545, 5.747, 6.507], [4.032, 7.355, 9.223], [4.013, 0.08, 5.927], [2.301, 1.55, 11.808], [3.621, 4.67, 10.606], [0.111, 7.512, 17.919], [9.98, 6.447, 5.125], [8.627, 0.975, 12.99], [4.756, 4.007, 8.275], [8.21, 7.58, 13.211], [0.583, 4.335, 8.615], [5.478, 8.592, 10.612], [3.859, 8.156, 10.68], [0.914, 9.46, 8.864], [7.845, 2.907, 6.388], [10.324, 6.626, 19.291], [2.077, 10.41, 9.468], [8.814, 4.104, 5.867], [8.344, 1.584, 5.552], [6.611, 7.559, 8.184], [1.002, 4.284, 5.471], [5.262, 9.753, 6.543], [1.362, 9.98, 6.351], [8.335, 0.04, 6.075], [10.143, 5.045, 5.966], [8.084, 0.529, 11.547], [5.351, 8.254, 5.92], [7.56, 5.42, 10.835], [5.124, 1.286, 18.534], [2.798, 0.661, 8.178], [7.371, 5.293, 12.434], [8.841, 7.949, 11.703], [3.844, 1.275, 11.38], [9.176, 7.733, 5.764], [5.084, 4.227, 6.705], [10.095, 8.07, 7.06], [2.203, 3.553, 6.297], [0.196, 9.522, 7.416], [6.27, 3.27, 6.137], [4.989, 9.603, 8.13], [5.35, 1.819, 11.507], [9.394, 0.018, 7.33], [8.63, 1.505, 10.348], [4.995, 4.263, 9.836], [2.123, 1.965, 5.992], [2.1, 4.552, 11.144], [6.454, 0.656, 11.514], [6.102, 5.41, 10.113], [6.756, 10.362, 6.414], [8.835, 9.25, 5.146], [3.202, 7.496, 11.97], [3.594, 1.738, 15.955], [10.26, 2.956, 8.787], [2.582, 0.539, 6.579], [6.294, 7.138, 6.637], [3.022, 9.467, 10.333], [7.734, 7.048, 5.956], [8.267, 6.871, 10.616], [8.397, 4.177, 10.177], [6.996, 6.251, 13.744], [1.848, 3.079, 11.67], [1.697, 5.422, 12.479], [1.436, 0.865, 10.604], [10.331, 5.324, 7.568], [5.634, 2.848, 10.298], [1.022, 5.01, 10.013], [8.739, 2.786, 9.378], [5.397, 2.72, 12.836], [3.7, 4.014, 5.889], [5.407, 8.276, 9.0], [4.356, 10.033, 14.218], [1.795, 7.418, 23.347], [5.293, 0.735, 24.875], [0.045, 1.048, 23.048], [5.292, 3.542, 24.813], [1.758, 5.202, 21.335], [8.796, 2.168, 23.342], [6.745, 5.426, 16.751], [5.535, 3.776, 16.871], [1.793, 0.735, 24.87], [3.69, 5.089, 20.916], [5.159, 7.285, 21.275], [5.296, 8.795, 24.821], [5.296, 7.419, 23.351], [6.613, 4.866, 14.687], [1.86, 1.754, 21.181], [3.546, 10.084, 24.446], [6.574, 8.459, 19.409], [0.047, 10.086, 24.444], [7.097, 6.026, 18.603], [3.544, 1.049, 23.055], [8.795, 5.983, 24.872], [5.29, 5.981, 24.874], [7.049, 8.827, 22.87], [3.646, 8.366, 20.52], [0.045, 6.301, 23.053], [7.115, 3.35, 20.645], [3.45, 6.469, 19.495], [1.793, 5.982, 24.868], [3.544, 6.302, 23.052], [1.791, 3.542, 24.807], [7.044, 6.303, 23.059], [2.585, 1.504, 18.485], [3.538, 3.572, 22.857], [0.042, 4.831, 24.437], [10.244, 1.298, 18.462], [0.044, 8.822, 22.866], [7.927, 10.445, 18.151], [10.461, 1.648, 20.453], [3.541, 4.832, 24.439], [5.294, 2.168, 23.346], [8.739, 2.267, 21.268], [3.269, 8.246, 15.689], [7.046, 10.085, 24.451], [5.908, 9.51, 16.543], [1.794, 2.167, 23.339], [7.004, 6.567, 20.445], [1.798, 8.793, 24.816], [8.793, 3.544, 24.811], [0.04, 3.573, 22.854], [10.386, 5.201, 20.766], [3.737, 1.562, 20.336], [10.368, 8.577, 20.662], [8.695, 4.656, 16.703], [7.043, 3.576, 22.86], [7.045, 1.053, 23.061], [8.796, 8.794, 24.824], [5.421, 2.235, 21.204], [4.413, 10.204, 20.511], [7.043, 4.833, 24.444], [3.337, 7.073, 17.488], [5.221, 8.231, 15.178], [3.523, 3.562, 19.667], [8.8, 0.736, 24.872], [9.572, 10.207, 17.14], [0.269, 9.003, 18.638], [5.765, 4.892, 20.737], [8.806, 7.455, 21.229], [9.458, 7.98, 16.869], [3.553, 8.826, 22.865], [1.763, 8.027, 21.151], [8.796, 7.421, 23.352], [10.441, 7.762, 11.804], [5.913, 10.018, 18.546], [3.106, 4.916, 17.22], [9.198, 1.517, 16.074], [9.517, 3.103, 17.578], [10.475, 7.122, 14.492], [2.103, 1.147, 13.354], [3.002, 3.098, 17.532], [7.455, 6.966, 15.348], [1.386, 6.936, 17.198], [7.859, 2.975, 18.745], [9.77, 10.36, 20.707], [8.352, 4.969, 20.892], [1.47, 7.282, 13.191], [0.027, 3.636, 19.616], [2.677, 10.432, 15.027], [5.119, 6.716, 16.583], [1.117, 10.469, 16.092], [8.945, 7.916, 15.048], [3.823, 8.771, 18.502], [3.87, 4.133, 14.689], [5.623, 7.121, 13.586], [8.467, 9.467, 11.26], [1.57, 9.121, 13.65], [5.314, 3.043, 14.853], [8.304, 0.855, 14.673], [6.737, 1.701, 15.002], [0.85, 3.321, 16.904], [8.712, 9.695, 15.234]]}, "structure_after_r2SCAN": {"cell_angstrom": [10.5, 10.5, 30.0], "elements": "O O O O O Si O Si O O O O Si O Si O Si O Si O O O O Si O Si Si Si O Si O O O Si O Si Si O Si Si O O Si O O Si O Si O O O O O O O Si Si O O O O Si O O O O O O Si O O Si O Hf O O O O Hf Hf O O Hf O O Hf O O Hf O Hf O O O O O Hf O Hf O O O O O O O Hf O O O Hf Hf Hf O O Hf O Hf Hf O O O Hf Hf Hf O O O O O O Hf Hf Hf O O Hf O O O O O O Hf O U O O U O O U O O O O O U O U O O Al O O O O O U Al O O O", "tags": "00010111010101100110000000010110111000000010110111001100010111111011110112222121121122112121222212112222122121122112121222111122211211121111121211111111111111111111111111111", "positions_angstrom": [[1.98, 3.914, 7.885], [7.871, 2.614, 8.003], [5.545, 5.747, 6.507], [4.043, 7.362, 9.238], [4.013, 0.08, 5.927], [2.398, 1.568, 11.728], [3.671, 4.708, 10.61], [0.32, 7.63, 17.803], [9.98, 6.447, 5.125], [8.747, 1.03, 12.894], [4.756, 4.007, 8.275], [8.343, 7.582, 13.149], [0.583, 4.335, 8.615], [5.499, 8.633, 10.595], [3.896, 8.179, 10.677], [0.914, 9.46, 8.864], [7.845, 2.907, 6.388], [10.596, 6.763, 19.188], [2.08, 10.405, 9.459], [8.814, 4.104, 5.867], [8.344, 1.584, 5.552], [6.611, 7.559, 8.184], [1.002, 4.284, 5.471], [5.262, 9.753, 6.543], [1.362, 9.98, 6.351], [8.335, 0.04, 6.075], [10.143, 5.045, 5.966], [8.151, 0.54, 11.491], [5.351, 8.254, 5.92], [7.622, 5.454, 10.762], [5.37, 1.447, 18.42], [2.798, 0.661, 8.178], [7.473, 5.309, 12.361], [8.958, 7.962, 11.636], [3.912, 1.305, 11.202], [9.176, 7.733, 5.764], [5.084, 4.227, 6.705], [10.095, 8.07, 7.06], [2.203, 3.553, 6.297], [0.196, 9.522, 7.416], [6.27, 3.27, 6.137], [4.989, 9.603, 8.13], [5.408, 1.839, 11.456], [9.394, 0.018, 7.33], [8.664, 1.492, 10.282], [5.043, 4.317, 9.819], [2.123, 1.965, 5.992], [2.144, 4.564, 11.124], [6.52, 0.684, 11.493], [6.147, 5.482, 10.068], [6.756, 10.362, 6.414], [8.835, 9.25, 5.146], [3.311, 7.504, 12.006], [3.898, 1.698, 15.921], [10.26, 2.956, 8.787], [2.582, 0.539, 6.579], [6.294, 7.138, 6.637], [2.985, 9.448, 10.368], [7.734, 7.048, 5.956], [8.38, 6.885, 10.558], [8.428, 4.19, 10.137], [7.147, 6.285, 13.655], [1.939, 3.098, 11.696], [1.733, 5.455, 12.447], [1.46, 0.885, 10.594], [10.331, 5.324, 7.568], [5.742, 2.946, 10.339], [1.039, 4.995, 10.019], [8.748, 2.793, 9.348], [5.342, 2.653, 12.851], [3.7, 4.014, 5.889], [5.416, 8.283, 8.989], [4.557, 10.049, 14.087], [2.088, 7.604, 23.201], [5.586, 0.921, 24.728], [0.338, 1.234, 22.902], [5.584, 3.728, 24.666], [2.057, 5.34, 21.203], [9.089, 2.354, 23.196], [6.958, 5.508, 16.706], [5.73, 3.867, 16.845], [2.086, 0.921, 24.724], [3.982, 5.194, 20.775], [5.472, 7.479, 21.146], [5.589, 8.981, 24.675], [5.589, 7.605, 23.205], [6.798, 4.91, 14.634], [2.157, 1.948, 21.052], [3.839, 10.269, 24.3], [6.829, 8.608, 19.283], [0.339, 10.271, 24.298], [7.398, 6.159, 18.497], [3.837, 1.235, 22.908], [9.088, 6.168, 24.726], [5.583, 6.167, 24.728], [7.342, 9.013, 22.723], [3.949, 8.523, 20.41], [0.337, 6.487, 22.906], [7.411, 3.542, 20.51], [3.735, 6.635, 19.406], [2.086, 6.167, 24.722], [3.837, 6.488, 22.906], [2.084, 3.728, 24.661], [7.337, 6.489, 22.913], [2.778, 1.68, 18.414], [3.831, 3.757, 22.711], [0.335, 5.017, 24.291], [10.448, 1.449, 18.313], [0.337, 9.008, 22.72], [8.139, 10.557, 17.987], [10.769, 1.82, 20.316], [3.834, 5.018, 24.292], [5.586, 2.353, 23.199], [9.047, 2.445, 21.114], [3.481, 8.32, 15.587], [7.339, 10.271, 24.304], [6.123, 9.605, 16.401], [2.086, 2.353, 23.192], [7.3, 6.758, 20.338], [2.091, 8.979, 24.67], [9.086, 3.729, 24.665], [0.332, 3.759, 22.708], [10.686, 5.305, 20.642], [4.033, 1.72, 20.202], [10.665, 8.73, 20.536], [8.946, 4.739, 16.515], [7.336, 3.762, 22.713], [7.338, 1.238, 22.915], [9.089, 8.98, 24.678], [5.711, 2.426, 21.058], [4.736, 10.361, 20.359], [7.336, 5.018, 24.297], [3.551, 7.187, 17.418], [5.445, 8.261, 15.079], [3.862, 3.706, 19.474], [9.092, 0.922, 24.726], [9.824, 10.309, 17.013], [0.488, 9.135, 18.484], [6.062, 5.079, 20.617], [9.068, 7.677, 21.088], [9.636, 8.065, 16.776], [3.846, 9.011, 22.718], [2.059, 8.198, 21.011], [9.089, 7.607, 23.206], [10.57, 7.79, 11.776], [6.14, 10.151, 18.387], [3.257, 5.072, 17.228], [9.468, 1.615, 15.924], [9.791, 3.225, 17.41], [10.574, 7.119, 14.444], [2.307, 1.118, 13.286], [3.273, 3.217, 17.356], [7.568, 7.066, 15.284], [1.604, 7.101, 17.062], [8.127, 3.192, 18.591], [10.126, 10.527, 20.544], [8.654, 5.151, 20.794], [1.567, 7.313, 13.167], [0.321, 3.782, 19.424], [2.899, 10.446, 14.931], [5.312, 6.775, 16.513], [1.362, 10.518, 16.032], [9.083, 7.986, 14.981], [4.087, 8.922, 18.368], [3.987, 4.072, 14.839], [5.762, 7.132, 13.494], [8.542, 9.475, 11.236], [1.662, 9.161, 13.632], [5.534, 3.069, 14.835], [8.515, 0.928, 14.582], [6.967, 1.75, 14.96], [1.176, 3.402, 16.728], [8.933, 9.772, 15.126]]}, "run_times": ["melt and quench of 2 cells with the learned potential PET-MAD, 64 runs (173 atoms): 2,999 to 6,741 s each on 4 vCPUs (AMD EPYC, Intel Xeon).", "r²SCAN relaxation, 126 runs (173 atoms): 633 to 6,068 s each on 16 vCPUs (AMD EPYC, Intel Xeon).", "HSE06 single point, 4 runs (173 atoms): 687 to 966 s each on 16 vCPUs (AMD EPYC, Intel Xeon)."]}